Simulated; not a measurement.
{"material": "amorphous Zr₅₀Bi₂₅W₂₅ oxide", "nominal_atomic_percent": {"Bi": 8.0, "O": 68.0, "W": 8.0, "Zr": 16.0}, "how_its_cells_were_made": "The learned potential PET-MAD-S 1.6 cooled 6 melts of about 100 atoms (starting temperature 4100 to 4500 K) at 91 to 99 K/ps, with its pressure corrected to DFT's, to 45% of their starting temperature, and then to 300 K in a few ps. VASP, in r²SCAN+rVV10 without spin, then relaxed each glass's atoms and volume at 0 K. Springs kept the hot anions from pairing. So fast a quench leaves more disorder than a real glass has, and the composition may really crystallise or unmix.", "cells": 6, "density": {"method": "The volume that VASP's r²SCAN+rVV10 gave after the learned potential's quench.", "known_error": "It was 4% from the measured density (root mean square) in 45 oxide glasses and dense films.", "g_per_cm3": 6.4}, "thermal_conductivity": {"method": "Calculated by the harmonic theory of Allen and Feldman, in r²SCAN+rVV10 without spin, by our plane-wave PAW DFT code. That relaxed each cell's atoms again at its volume, to 0.003 eV/Å, and found its force constants by perturbation theory, at 500 eV and Γ. They were interpolated to 4×4×4 wavevectors, with the long-ranged forces of the Born charges. A mode's diffusivity sums its couplings to the others by the heat flux, and we gave that sum's delta function a Gaussian's standard deviation of 1 to 1.1 meV, which is four spacings of the lower half of the modes. The modes have Bose–Einstein statistics, and the structure is frozen at every temperature. Anharmonicity, the long free paths of sound waves, any electrons' heat and a film's interfaces are left out.", "known_error": "It usually reads low, and it failed its check on films. For about 55 bulk oxide glasses at room temperature, it gave a median 0.8 of the measured value, and 0.65 to 1.1 for eight in ten. About a quarter of those were measured as diffusivities, which we multiplied by our own heat capacities. For 19 oxide and nitride films the median was 0.8 too, but that range was 0.5 to 1.6, and it predicted the changes between one laboratory's films no better than assuming none. In–Zn and In–Ga–Zn oxides read 0.45 to 0.75, and no oxide of Hf or Zr could be checked. Other temperatures are nearly unchecked, and the cold values can be much lower still, as Si₃N₄'s was at 100 K.", "numerical_tests": "In tests on three to fourteen oxide cells each, other k-points, a higher cutoff or HSE06 moved the value at 300 K by under 2%. Twice the atoms moved Al₂O₃'s by 2%, and SiO₂'s by −1 ± 8%. VASP's force constants, with our own sum, agreed within 3% in two cells.", "at_300_k_w_per_m_k": 0.651, "its_standard_error_over_the_cells": 0.02, "by_cell_at_300_k_w_per_m_k": {"1": 0.634, "2": 0.669, "3": 0.669, "4": 0.578, "5": 0.632, "6": 0.724}, "thermal_diffusivity_at_300_k_mm2_per_s": 0.303, "by_temperature_w_per_m_k": {"100 K": 0.331, "150 K": 0.451, "200 K": 0.54, "250 K": 0.604, "300 K": 0.651, "400 K": 0.711, "500 K": 0.745, "600 K": 0.766}}, "minimum_thermal_conductivity": {"method": "Cahill and Pohl's formula, for comparison, with the speeds of sound from Voigt's averages of VASP's r²SCAN+rVV10 elastic constants. For those a learned potential proposed how the ions follow a strain.", "known_error": "For about 75 oxides and nitrides, the value at 300 K was a median 1.0 times the measured one, and 0.7 to 1.6 for eight in ten. Such cells' Young's moduli average about a fifth under the measured ones, so the speeds are probably a tenth low.", "longitudinal_and_transverse_speeds_km_per_s": [3.89, 2.08], "at_300_k_w_per_m_k": 0.7, "at_high_temperature_w_per_m_k": 0.74}, "thermodynamics": {"method": "Our harmonic sums over the same r²SCAN+rVV10 modes of our DFT code, at constant volume.", "known_error": "They weren't checked against measurements. They leave out anharmonicity, expansion, the glass transition and the configurational entropy.", "heat_capacity_j_per_g_k": {"100 K": 0.153, "150 K": 0.22, "200 K": 0.271, "250 K": 0.308, "300 K": 0.335, "400 K": 0.371, "500 K": 0.392, "600 K": 0.404}, "vibrational_entropy_at_300_k_j_per_k_and_mole_of_atoms": 22.0, "zero_point_energy_mev_per_atom": 66.2}, "vibrations": {"method": "Our sums over the same harmonic r²SCAN+rVV10 modes and Allen–Feldman diffusivities of our DFT code, with the cells pooled. A participation ratio is 1 where all atoms share a mode's energy equally.", "known_error": "They weren't checked against measurements. In four cells of various glasses, VASP's wavenumbers agreed within about 5 cm⁻¹ (root mean square). So small a cell describes the lowest band poorly, and overstates a localised mode's participation ratio.", "columns": ["per cent of the modes", "their mean diffusivity in mm²/s", "per cent of the conductivity at 300 K", "their mean participation ratio at Γ", "per cent of the infrared intensity at Γ, by the Born charges of every cell"], "by_wavenumber_per_cm": {"0 to 100": [13.4, 0.41, 23.4, 0.2, 1.7], "100 to 200": [17.9, 0.311, 22.9, 0.35, 5.8], "200 to 300": [16.8, 0.294, 18.9, 0.39, 13.1], "300 to 400": [14.9, 0.259, 13.3, 0.34, 18.8], "400 to 500": [12.6, 0.227, 8.6, 0.27, 18.1], "500 to 600": [7.7, 0.279, 5.4, 0.2, 16.4], "600 to 700": [5.8, 0.318, 3.8, 0.18, 10.1], "700 to 800": [4.8, 0.32, 2.5, 0.18, 8.8], "800 to 900": [3.6, 0.258, 1.2, 0.13, 5.6], "900 to 1000": [2.5, 0.049, 0.1, 0.05, 1.5], "1000 to 1100": [0.2, 0.006, 0.0, 0.04, 0.1]}}, "dielectric_response": {"method": "Perturbation theory in r²SCAN+rVV10 by our DFT code, on a shifted 2×2×2 mesh, with the ions' part from the harmonic modes at Γ. One soft mode can dominate that part in a cell, so these are medians over every cell.", "known_error": "These weren't themselves checked against measurements. In 356 oxide cells both constants were a median 2% above those of a method in VASP, whose static constant erred by about 25% against measured oxides. That one was 1.6 to 1.8 times too high for five of nine films with much La or Zr, and only 0.4 to 0.6 of the four highest measured constants, those of Nb₂O₅, SrTa₂O₆, LaLuO₃ and a bismuth borate.", "electronic_dielectric_constant": 4.44, "static_dielectric_constant": 22.4, "mean_born_charges_e": {"Bi": 4.27, "O": -2.42, "W": 5.85, "Zr": 5.25}}, "run_times": ["r²SCAN+rVV10 relaxation, perturbation theory with a field and Allen–Feldman sums in our DFT code, 6 runs (100 atoms): 608 to 728 s each on 16 vCPUs (AMD EPYC)."]}